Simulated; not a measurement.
{"formula": "Na6Sn2S7", "space_group": "C2/c", "property": "effective masses", "method": {"name": "r²SCAN without spin–orbit coupling or phonons, as the bare bands' conductivity masses, averaged over each edge's carriers at 300 K", "program": "The DFT code and BoltzTraP2 26.3.1", "known_error": "We have no test on bands as narrow as its holes', whose masses depend strongly on the functional, and whose real carriers often hop as small polarons, while in our tests the electrons' masses of 12 semiconductors were 8% off HSE06's."}, "notes": ["A carrier's mass is the harmonic mean over directions.", "The distance to the next band is the least at one k-point, among the states within 0.1 eV of the edge.", "The remaining notes are on the crystal's structure and ground state.", "The gap in r²SCAN is typically 20 to 30% too narrow, by our tests."], "values": {"electron_mass_mₑ": 0.4, "electron_masses_by_direction_mₑ": {"at 15° from a": 0.37, "along b": 0.39, "at 15° from the normal to the ab plane": 0.45}, "electron_density_of_states_mass_mₑ": 0.38, "effective_density_of_conduction_states_at_300_K_per_cm3": 6e+18, "conduction_bottom_at": "Γ", "distance_to_the_next_conduction_band_eV": 0.48, "hole_mass_mₑ": 3.3, "hole_masses_by_direction_mₑ": {"at 23° from [10−1]": 1.5, "at 4° from [101]": 5.9, "along b": 14}, "hole_density_of_states_mass_mₑ": 4.3, "effective_density_of_valence_states_at_300_K_per_cm3": 2.3e+20, "valence_top_at": "Γ", "distance_to_the_next_valence_band_eV": 0.0}, "structure": {"cell": {"a": 9.38, "b": 10.741, "c": 15.234, "beta": 105.42}, "sites": [["Na", "4a", 0, 0, 0], ["Na", "4e", 0, 0.0689, 0.25], ["Na", "8f", 0.1004, 0.3565, 0.5742], ["Na", "8f", 0.2237, 0.2287, 0.8631], ["Sn", "8f", 0.159, 0.4118, 0.3644], ["S", "4e", 0, 0.5466, 0.25], ["S", "8f", 0.0408, 0.2294, 0.3966], ["S", "8f", 0.1216, 0.1341, 0.679], ["S", "8f", 0.2029, 0.4376, 0.9845]], "relaxed_in": "r²SCAN", "starting_structure": "a measured one from the Crystallography Open Database"}, "ground_state": {"method": "r²SCAN", "program": "dft", "energy_above_hull_meV_per_atom": 17, "magnetic_order": "none"}, "run_times": {"this_property": ["r²SCAN single point with band energies, 6 runs (30 atoms, 18 k-points): from 19 s (bands at 24 k-points) to 1.8 min (bands at 320 k-points) on 16 vCPUs (AMD EPYC), summing to 6.7 min.", "BoltzTraP2, band interpolation and Boltzmann transport (30 atoms, 12 bands, 564 irreducible k-points): 13 s on 4 vCPUs (AMD EPYC).", "Together these used 1.8 vCPU-hours."]}}